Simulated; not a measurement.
{"formula": "MgInAlO4", "space_group": "P4_122", "property": "effective masses", "method": {"name": "r²SCAN without spin–orbit coupling or phonons, as the bare bands' conductivity masses, averaged over each edge's carriers at 300 K", "program": "The DFT code and BoltzTraP2 26.3.1", "known_error": "In our tests against HSE06 with spin–orbit coupling, r²SCAN's mean masses were 8% off for the electrons of 12 semiconductors and 13% off for the holes of nine, which were mostly too light."}, "notes": ["A carrier's mass is the harmonic mean over directions.", "The distance to the next band is the least at one k-point, among the states within 0.1 eV of the edge.", "Coordinates of k are in the reciprocal axes of the conventional cell.", "The remaining notes are on the crystal's structure and ground state.", "The gap in r²SCAN is typically 20 to 30% too narrow, by our tests."], "caution": "Some of these results are doubtful; see the notes after them.", "values": {"electron_mass_mₑ": 0.33, "electron_density_of_states_mass_mₑ": 0.32, "effective_density_of_conduction_states_at_300_K_per_cm3": 4.5e+18, "conduction_bottom_at": "Γ", "distance_to_the_next_conduction_band_eV": 2.19, "hole_mass_mₑ": 2.5, "hole_masses_by_direction_mₑ": {"in the ab plane": 2.5, "along c": 2.5}, "hole_density_of_states_mass_mₑ": 11, "effective_density_of_valence_states_at_300_K_per_cm3": 9e+20, "valence_top_at": "near k = (0.24, 0, 0)", "distance_to_the_next_valence_band_eV": 0.0}, "structure": {"cell": {"a": 6.01, "c": 8.382}, "sites": [["Mg", "4a", 0, 0.2541, 0], ["In", "4c", 0.2503, 0.2503, 0.375], ["Al", "4b", 0.5, 0.2535, 0], ["O", "8d", 0.039, 0.2668, 0.7528], ["O", "8d", 0.2671, 0.4764, 0.9782]], "relaxed_in": "r²SCAN", "starting_structure": "a calculated one from the Open Quantum Materials Database"}, "ground_state": {"method": "r²SCAN", "program": "dft", "energy_above_hull_meV_per_atom": 26, "magnetic_order": "none"}, "notes_on_the_results": {"notes": ["HSE06 puts the valence top at Γ, so the holes' masses may differ from these."]}, "run_times": {"this_property": ["r²SCAN single point with band energies, 6 runs (28 atoms, 36 k-points): from 11 s (bands at 30 k-points) to 61 s (bands at 320 k-points) on 16 vCPUs (AMD EPYC), summing to 3.6 min.", "r²SCAN single point with band energies (28 atoms, 36 k-points, bands at 1 k-point): 14 s on 4 vCPUs (AMD EPYC).", "BoltzTraP2, band interpolation and Boltzmann transport (28 atoms, 10 bands, 677 irreducible k-points): 22 s on 4 vCPUs (Intel Xeon).", "Together these used 60 vCPU-minutes."]}}